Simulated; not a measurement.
{"property": "capture of carriers at a defect's level", "host": "4H-SiC", "formula": "SiC", "space_group": "P6_3mc", "defect": "Ge on a site of Si next to an interstitial C", "symbol": "Ge_Si–C_i", "level": "(-1/-2)", "lies_on": "the quasi-cubic site of Si", "series": ["Capture at the levels of Ge_Si–C_i in 4H-SiC", "Capture at the (-1/-2) level of Ge_Si in 4H-SiC, alone and with a neighbouring defect", "Capture at the (-1/-2) level of C_i in 4H-SiC, alone and with a neighbouring defect"], "method": "Every value is calculated by DFT, and not measured, in our plane-wave PAW DFT code. Each is under its method's name: the screened hybrid HSE06; DD-r²SCAN, which is r²SCAN with a share of 1/ε∞ = 0.151 of unscreened exact exchange; the middle-range hybrid HISS; or plain r²SCAN, whose gap is too narrow. The cell has 160 sites, on r²SCAN's lattice, with a shifted 2×2×2 k-mesh and smooth cutoffs centred on 390 eV (HSE06, DD-r²SCAN, HISS and r²SCAN). Each charge's start came from a search of many sites, shapes and spins in r²SCAN and HSE06, on an earlier build. HSE06 relaxed those starts. To find two states that a downhill path joins, one charge's structure is then given the other charge and relaxed. Each method relaxed both states at those spins, and followed each along the line through the minima, with closed shells kept unpolarised. Lower electronic states were searched for at both minima's structures, and not at the other points. The points take a looser SCF tolerance than the default, which moved a test's energy by under 0.2 meV. Where the carrier leaves its orbital on the defect, the difference of the two curves is extended as a straight line. Levels have Kumagai and Oba's correction (Phys. Rev. B 89, 195205), and count from that method's own band edges. The ions beyond the cell are added, as a second vibration that a point charge displaces, to the relaxation energies, Huang–Rhys factors, light, barriers and cross-sections. Cross-sections follow Alkauskas, Yan and Van de Walle (Phys. Rev. B 90, 075202), on each method's anharmonic curves. All take HSE06's electron–phonon coupling with the bands within 26 meV of the edge, uncorrected for the cell's charge, and a point charge's Sommerfeld factor at HSE06's harmonic mean mass. That analysis is by our own code. There is no spin–orbit coupling, dispersion term, vibrational entropy or narrowing of the gap by vibrations.", "lab_check": {"result": "This kind missed most of the marks that were set before it was compared with measurements. Only its levels passed. The figures are HSE06's, mostly for Si, Ge and GaN, and no gate oxide or silicon nitride was checked.", "levels": "Passed in HSE06 and DD-r²SCAN, and missed in the other two. 55 of 57 were found, and missed by 0.13 eV on average (10% of the gap), and by up to 0.67. DD-r²SCAN's missed by 0.13, HISS's by 0.18 and r²SCAN's by 0.28. Differences within a host missed by 0.14 eV, which is 90% of their mean size, though those over 0.2 eV had the right sign in 93% of pairs. The only three in oxides (Ga₂O₃ and ZnO) were all about 0.4 eV too shallow (34 to 71% of their depth). HSE06's gaps of GaN and AlN are 8% too narrow, and the other hybrids' 5 to 16% too wide. Oxides' gaps may be further off.", "relaxation_energies": "Missed. 20 were too large by 0.17 eV on average (53% of the measured mean), as an offset and not a factor, and the other hybrids' were larger still. In GaN about 0.07 eV of that comes from how the measured ones are defined. Changes within a host were good to 28%, and those over 0.1 eV had the right sign in 96% of pairs. Ten phonon energies were 37% too low, largely as they leave out the ions beyond the cell.", "light": "Missed. All 16 energies were too low, by 0.45 eV on average (17%; DD-r²SCAN's missed by 12% and HISS's by 11%) and by up to 1.3 in ZnO, though changes over 0.2 eV within a host all had the right sign. Ten widths in GaN were within 11% on average, but their order was unreliable.", "cross_sections": "Missed badly. 30 of 44 got a value. The 16 that release under three times their relaxation energy were off by a median factor of 10, and by up to 10⁵. The other 14 were off by a median factor of about 6,000, and by up to 10¹⁰ or more, nearly all too low, as were all 7 at attractive centres.", "barriers": "Missed. The cross-sections' own had a value for only 11, which missed by 0.02 eV on average, or as much as their size. Of the 16 classical barriers on the curves, 8 were under 0.1 eV, and the rest were 0.12 to 2.3 eV. So a high barrier or a small cross-section here doesn't show that the real capture is slow."}, "known_error": "A random sample, of 69 levels of 25 defects, was repeated in HSE06 in a cell about twice as large, at one k-point. In gaps over 2 eV the levels moved by 0.3% of the gap on average, the relaxation energies by 1.5% of their mean and the barriers by 5% of theirs. In narrower gaps those were 1.3%, 7% and 27%, the last mostly in a few cases. Cross-sections typically moved under twofold, but at worst by over 10⁵ (in Ge). By the later, fuller set of those repeats, about one in nine distances between the minima, and one in seven Huang–Rhys factors, moved by 10% or more. Searching 26 crossings in all coordinates changed their barriers by about 20% of their mean, and lowered 5 by over 0.1 eV. In a small cell, VASP's HSE06 repeated 172 sums of the two relaxation energies to 0.3% of their mean in the wider gaps, and to 0.5% in the narrower. In one more it ended in another electronic state, and was 55% higher. A barrier that rests on an extended curve is rough. Searching 61 defects again, with three times the random moves, found a lower state at 7 of their 183 stable charges (4%).", "definitions": "Q is the mass-weighted distance along the straight line from the higher charge's minimum (x = 0) to the lower's (x = 1). A charge's relaxation energy is its energy at the other's structure above its own minimum. Its phonon energy is from the cell's curvature along Q about that minimum, and its Huang–Rhys factor counts the phonons in its relaxation. A barrier on the curves is the least classical energy at which the two states meet, with the carrier at its band's edge. Tunnelling or a crossing off the line can make a real activation energy far lower, and a repulsive centre's field adds to it. Marcus's is (released − λ)²/4λ, for the mean relaxation energy λ, where the two are within twofold. A capture is inverted if it releases more than the final charge's relaxation energy. Light's energies are vertical ones, between the level and that band's edge. They're given where they lie in the gap and both charges keep the carrier on the defect, and don't show that it glows. A width is at half height, for a Gaussian. It takes one vibration along the line for all those in the cell, and so is narrower than they would give wherever soft and stiff ones both take part. A cross-section is for direct capture by many phonons alone, into one final structure, and is the coefficient over √(3kT/m), with the density-of-states mass. It leaves out capture through excited or hydrogen-like states, other vibrations, Auger capture and light, so a real one can be far larger. The carrier is taken to be in its band, though many oxides trap holes by themselves. A host's atom between the sites, with an empty site beside it, has sometimes just swung aside by about 1 Å, with its bonds whole. A small v is a vacancy.", "band_gap_eV": {"HSE06": 3.14, "DD-r²SCAN": 3.5, "HISS": 3.68, "r²SCAN": 2.61}, "level_above_valence_band_eV": {"HSE06": 2.82, "DD-r²SCAN": 2.99, "HISS": 3.24, "r²SCAN": 2.41}, "distance_between_the_minima_u½Å": {"HSE06": 1.15, "DD-r²SCAN": 1.2, "HISS": 1.27, "r²SCAN": 1.12}, "longest_move_of_an_atom_Å": {"HSE06": 0.17, "DD-r²SCAN": 0.18, "HISS": 0.19, "r²SCAN": 0.17}, "part_of_each_relaxation_energy_from_ions_beyond_the_cell_eV": 0.09, "states": [{"charge": -1, "net_spin_μB": 1, "structure_in_HSE06": "One C lies between the sites, with 1 C at 1.40 Å and 3 Si at 1.72 to 2.19 Å. One Ge lies on a 4-fold site of Si, with 4 C at 1.89 to 1.96 Å. Those two atoms are 2.91 Å apart. Of the host's other atoms, these have drawn apart: Si–C from 1.89 to 2.83 Å.", "relaxation_energy_eV": {"HSE06": 0.47, "DD-r²SCAN": 0.5, "HISS": 0.57, "r²SCAN": 0.42}, "phonon_energy_meV": {"HSE06": 48, "DD-r²SCAN": 47, "HISS": 48, "r²SCAN": 45}, "Huang_Rhys_factor": {"HSE06": 8.7, "DD-r²SCAN": 9.5, "HISS": 11.0, "r²SCAN": 8.1}}, {"charge": -2, "net_spin_μB": 0, "structure_in_HSE06": "One C lies between the sites, with 1 C at 1.46 Å and 3 Si at 1.69 to 1.94 Å. One Ge lies on a 4-fold site of Si, with 4 C at 1.86 to 1.97 Å. Those two atoms are 2.91 Å apart. Of the host's other atoms, these have drawn apart: Si–C from 1.89 to 2.83 Å.", "relaxation_energy_eV": {"HSE06": 0.41, "DD-r²SCAN": 0.45, "HISS": 0.49, "r²SCAN": 0.39}, "phonon_energy_meV": {"HSE06": 53, "DD-r²SCAN": 55, "HISS": 55, "r²SCAN": 54}, "Huang_Rhys_factor": {"HSE06": 6.8, "DD-r²SCAN": 7.3, "HISS": 8.0, "r²SCAN": 6.3}}], "electron_capture": {"reaction": "Ge_Si–C_i(-1) + e⁻ → Ge_Si–C_i(-2)", "centre": "repulsive", "energy_released_eV": {"HSE06": 0.32, "DD-r²SCAN": 0.51, "HISS": 0.44, "r²SCAN": 0.2}, "barrier_on_the_curves_eV": {"HSE06": 0.01, "DD-r²SCAN": 0.0, "HISS": 0.0, "r²SCAN": 0.03}, "Marcus's_barrier_eV": {"HSE06": 0.01, "DD-r²SCAN": 0.0, "HISS": 0.0, "r²SCAN": 0.03}, "emitted_light_eV": {"DD-r²SCAN": 0.06}, "absorbed_light_that_frees_the_carrier_eV": {"HSE06": 0.79, "DD-r²SCAN": 1.01, "HISS": 1.01, "r²SCAN": 0.62}, "direct_multiphonon_cross_section_at_300_K_cm²": {"HSE06": 1.3e-16, "DD-r²SCAN": 1.7e-16, "HISS": 1.8e-16, "r²SCAN": 5.4e-17}, "its_range_among_the_hybrids_in_decades": 0.1, "in_HSE06": {"coupling_eV_per_u½Å": 0.065, "coupling_taken_at": "Ge_Si–C_i(-2)", "Sommerfeld_factor_at_300_K": 0.014, "coefficient_at_300_K_cm³_per_s": 2.5e-09, "cross_section_cm²": {"150 K": 4.1e-17, "450 K": 1.9e-16}, "its_activation_energy_near_300_K_eV": 0.03}}, "hole_capture": {"reaction": "Ge_Si–C_i(-2) + h⁺ → Ge_Si–C_i(-1)", "centre": "attractive", "energy_released_eV": {"HSE06": 2.82, "DD-r²SCAN": 2.99, "HISS": 3.24, "r²SCAN": 2.41}, "barrier_rests_on_an_extended_curve_in": "HSE06, DD-r²SCAN, HISS and r²SCAN", "barrier_on_the_curves_eV": {"HSE06": "over 2.5", "DD-r²SCAN": "over 2.5", "HISS": "over 2.5", "r²SCAN": "over 2.5"}, "Marcus's_barrier_eV": {"HSE06": "over 2.5", "DD-r²SCAN": "over 2.5", "HISS": "over 2.5", "r²SCAN": 2.46}, "emitted_light_eV": {"HSE06": 2.35, "DD-r²SCAN": 2.5, "HISS": 2.67, "r²SCAN": 1.98}, "its_width_at_0_K_eV": {"HSE06": 0.41, "DD-r²SCAN": 0.41, "HISS": 0.44, "r²SCAN": 0.38}, "absorbed_light_that_frees_the_carrier_eV": {"DD-r²SCAN": 3.44}, "doubts_on_the_cross_section": "In HSE06 the capture releases over three times its relaxation energy, where one vibration gives far too little, and other routes usually take over. An attractive centre often captures much faster through its hydrogen-like states.", "direct_multiphonon_cross_section_at_300_K_cm²": {"HSE06": "under 1e-24", "DD-r²SCAN": "under 1e-24", "HISS": "under 1e-24", "r²SCAN": "under 1e-24"}, "in_HSE06": {"coupling_eV_per_u½Å": 0.0086, "coupling_taken_at": "Ge_Si–C_i(-1)", "Sommerfeld_factor_at_300_K": 27.0}}, "agreement_between_methods": {"the_level_lies": {"in the gap's upper half": "HSE06, DD-r²SCAN, HISS and r²SCAN"}, "the_lower_barrier_on_the_curves_is": {"the electron's": "HSE06, DD-r²SCAN, HISS and r²SCAN"}, "the_electron's_capture_is": {"not inverted": "HSE06, HISS and r²SCAN", "inverted": "DD-r²SCAN"}, "the_hole's_capture_is": {"inverted": "HSE06, DD-r²SCAN, HISS and r²SCAN"}, "range_of_λ_among_the_hybrids_as_percent_of_its_mean": 18}, "atoms_in_HSE06": {"orbital_that_takes_the_carrier": "By Löwdin's projections at x = 0.5 and one k-point, which can make like atoms differ, it has 44% on C1 (mostly p) and 12% on C2 (mostly p), and 4% on the half of the atoms that is furthest from the defect.", "bonds_and_near_distances_that_change_most_Å_from_-1_to_-2": ["Si3–C1 2.185 → 1.940", "Si4–C1 2.266 → 2.365", "C8–Si2 2.143 → 2.223", "C7–Si3 1.863 → 1.935", "C2–C1 1.401 → 1.458", "Si4–C2 1.838 → 1.793"], "columns": "atom | place at x = 0, in Å from the defect's middle | move to x = 1, in Å | moments at x = 0 and 1, in μB | Bader charges likewise", "nearest_atoms": ["C1 | -0.02 -0.27 1.43 | -0.17 0.02 -0.01 | 0.36 0.00 | -1.55 -2.01", "Ge1 | 0.02 0.27 -1.43 | 0.01 0.01 0.00 | 0.02 0.00 | 1.61 1.62", "C2 | 0.03 0.70 0.42 | 0.04 0.03 -0.05 | 0.11 0.00 | -1.78 -1.87", "Si1 | -0.01 -1.99 1.33 | -0.01 0.05 -0.01 | 0.07 0.00 | 2.86 2.86", "C3 | 0.01 2.11 -2.06 | 0.00 0.01 -0.01 | 0.00 0.00 | -2.57 -2.58", "Si2 | 0.01 0.11 3.33 | -0.03 0.01 -0.06 | 0.03 0.00 | 2.82 2.80", "C4 | 1.60 -0.71 -2.01 | 0.01 -0.01 -0.01 | 0.01 0.00 | -2.55 -2.57", "C5 | -1.57 -0.71 -2.00 | 0.00 0.00 0.00 | 0.01 0.00 | -2.55 -2.56", "Si3 | -1.57 1.24 1.16 | 0.05 -0.11 0.02 | 0.06 0.00 | 2.88 2.91", "Si4 | 1.62 1.27 1.15 | -0.01 -0.02 -0.03 | 0.05 0.00 | 2.88 2.89", "C6 | 0.01 -1.84 3.22 | 0.00 0.01 -0.01 | 0.01 0.00 | -2.83 -2.84", "C7 | -1.56 2.98 0.50 | -0.01 -0.03 0.02 | 0.03 0.00 | -2.88 -2.86", "C8 | 0.01 0.19 5.48 | 0.00 0.00 0.02 | 0.00 0.00 | -2.77 -2.75"]}, "curves_in_HSE06": {"columns": "x | Q in u½Å | the cell's energy in eV above its own minimum, of Ge_Si–C_i(-1) | of Ge_Si–C_i(-2). Brackets mark a point that the curve leaves out, as one charge's electrons are changing their state there or before it, and a dash one that wasn't obtained.", "points": ["-2.62 | -3.00 | 2.613 | (3.513)", "-1.96 | -2.24 | 1.415 | (2.275)", "-1.30 | -1.49 | 0.609 | 1.388", "-0.62 | -0.71 | 0.137 | 0.742", "0.00 | 0.00 | 0.000 | 0.323", "0.25 | 0.29 | 0.022 | 0.195", "0.50 | 0.57 | 0.091 | 0.094", "0.75 | 0.86 | 0.209 | 0.025", "1.00 | 1.15 | 0.380 | 0.000", "1.60 | 1.83 | 1.055 | 0.199", "2.01 | 2.30 | 1.782 | 0.653", "2.39 | 2.74 | (2.766) | 1.454", "2.75 | 3.15 | – | 2.661"]}, "host_crystal": {"primitive_cell_Å": ["3.0779 0.0000 0.0000", "-1.5390 2.6655 0.0000", "0.0000 0.0000 10.0772"], "supercell_matrix": [[0, 4, 0], [2, -1, -1], [-5, -2, 0]], "nearest_image_Å": 12.3, "means_over_directions_in_r²SCAN": {"optical_permittivity": 6.64, "static_permittivity": 10.0, "mean_longitudinal_optical_phonon_meV": 121}, "masses_of_one_band_and_valley_in_HSE06": {"electron": {"density_of_states": 0.35, "harmonic_mean": 0.34}, "hole": {"density_of_states": 1.6, "harmonic_mean": 0.68}}}, "notes_on_the_results": {"notes_with_values_in_HSE06_unless_they_name_another_method": ["In the search for starts this pair at -1 and -2 lay above its separated parts at every Fermi level, so there it isn't bound, and would last only while they can't move."]}, "run_times": ["HSE06 relaxation and search for lower electronic states in our DFT code, 3 runs (161 atoms): 23 to 30 s each on one H100.", "HSE06 in our DFT code: both charges' relaxations, the points of both curves, and the searches for lower electronic states (161 atoms): 160 s on one H100.", "HSE06 relaxation of the perfect supercell, and band edges in the primitive cell, in our DFT code (160 atoms): 12 s on one H200.", "HSE06 electron–phonon couplings with the band edges in our DFT code (161 atoms): 130 s on one H100.", "DD-r²SCAN in our DFT code: both charges' relaxations, the points of both curves, and the searches for lower electronic states (161 atoms): 217 s on one H100.", "DD-r²SCAN relaxation of the perfect supercell, and band edges in the primitive cell, in our DFT code (160 atoms): 15 s on one H100.", "HISS in our DFT code: both charges' relaxations, the points of both curves, and the searches for lower electronic states (161 atoms): 205 s on one H100.", "HISS relaxation of the perfect supercell, and band edges in the primitive cell, in our DFT code (160 atoms): 33 s on one H200.", "r²SCAN in our DFT code: both charges' relaxations, the points of both curves, and the searches for lower electronic states (161 atoms): 1,237 s on 32 vCPUs (Intel Xeon 6975P-C).", "r²SCAN relaxation of the perfect supercell, and band edges in the primitive cell, in our DFT code (160 atoms): 17 s on 32 vCPUs (AMD EPYC)."]}